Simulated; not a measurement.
{"series": "SiClF2* → SiClF* + F*, on the clean faces of conductors", "what_changes": "the face", "about": "These values are gathered from the members' own records, and the series may have further members that aren't given here. A pair of members is compared in the methods that have both. The methods disagree on it if two put it in opposite orders, each by more than any stated margin, and it's otherwise too close to tell if one is within that margin. Signs are counted likewise. A percentage is null where the mean size is within the margin. Agreement between methods doesn't show that they're right.", "quantities": [{"quantity": "the reaction's energy, in eV", "methods_and_checks": ["Plane-wave PAW DFT. rev-vdW-DF2 made the structures and vibrations, from starts that learned potentials proposed, and r²SCAN+rVV10, optB88-vdW and RPBE are single points on those structures. optB88-vdW is close kin to rev-vdW-DF2, so their agreement shows little, and RPBE has no dispersion, so it binds large fragments too weakly. A star marks what is adsorbed. Each fragment is alone in its cell on a clean face, where a film that grows is crowded and rough. Energies are electronic, with no zero-point energy unless they say so. Against 9 binding energies of H, O and small molecules on Ru, Rh and Ir, derived from measurements, the mean absolute error was 0.33 eV (29% of the mean size) in rev-vdW-DF2, 0.49 (43%) in r²SCAN+rVV10, 0.33 (29%) in optB88-vdW and 0.29 (25%) in RPBE. In rev-vdW-DF2, all of them were too strong. RPBE's error is mostly that of NH₃ and two alkanes, which it binds too weakly or not at all. In rev-vdW-DF2, 7 differences between them of over 0.2 eV (0.61 on average) were 25% off, and 100% had the right sign. So rev-vdW-DF2 missed our pass mark (0.2 eV and 25%, with differences under 50% off and 85% right in sign). Trends between faces are barely tested. No measured case had a halogen, a precursor or a large ligand, or was on Mo or a compound."], "members": [{"member": "C49-TiSi₂(021)", "rev-vdW-DF2": 0.01, "r²SCAN+rVV10": -0.01, "optB88-vdW": 0.09, "RPBE": 0.1}, {"member": "C54-TiSi₂(111)", "rev-vdW-DF2": 0.4, "r²SCAN+rVV10": 0.48, "optB88-vdW": 0.43, "RPBE": 0.3}, {"member": "C54-TiSi₂(131)", "rev-vdW-DF2": -0.49, "r²SCAN+rVV10": -0.43, "optB88-vdW": -0.5, "RPBE": -0.52}, {"member": "CoSi(100)", "rev-vdW-DF2": 0.58, "r²SCAN+rVV10": 0.49, "optB88-vdW": 0.68, "RPBE": 0.65}, {"member": "CoSi₂(110)", "rev-vdW-DF2": 0.35, "r²SCAN+rVV10": 0.29, "optB88-vdW": 0.35, "RPBE": 0.31}, {"member": "CoSi₂(111)", "rev-vdW-DF2": 0.44, "r²SCAN+rVV10": 0.39, "optB88-vdW": 0.47, "RPBE": 0.4}, {"member": "CsCl-type RuSi(110)", "rev-vdW-DF2": 0.79, "r²SCAN+rVV10": 0.95, "optB88-vdW": 0.69, "RPBE": 0.65}, {"member": "HfSi(210)", "rev-vdW-DF2": 0.01, "r²SCAN+rVV10": 0.05, "optB88-vdW": 0.01, "RPBE": -0.13}, {"member": "IrSi(011)", "rev-vdW-DF2": -0.44, "r²SCAN+rVV10": -0.47, "optB88-vdW": -0.43, "RPBE": -0.49}, {"member": "MnP-type RhSi(011)", "rev-vdW-DF2": -0.35, "r²SCAN+rVV10": -0.33, "optB88-vdW": -0.36, "RPBE": -0.42}, {"member": "Mo₃Si(110)", "rev-vdW-DF2": 0.41, "r²SCAN+rVV10": 0.46, "optB88-vdW": 0.44, "RPBE": 0.37}, {"member": "Mo₅Si₃(110)", "rev-vdW-DF2": 0.13, "r²SCAN+rVV10": 0.15, "optB88-vdW": 0.13, "RPBE": -0.02}, {"member": "NbSi₂(10-12)", "rev-vdW-DF2": 0.26, "r²SCAN+rVV10": 0.19, "optB88-vdW": 0.25, "RPBE": 0.15}, {"member": "NiSi(010)", "rev-vdW-DF2": -0.53, "r²SCAN+rVV10": -0.67, "optB88-vdW": -0.47, "RPBE": -0.45}, {"member": "NiSi(111)", "rev-vdW-DF2": -0.36, "r²SCAN+rVV10": -0.43, "optB88-vdW": -0.32, "RPBE": -0.32}, {"member": "NiSi₂(111)", "rev-vdW-DF2": 0.26, "r²SCAN+rVV10": 0.37, "optB88-vdW": 0.28, "RPBE": 0.25}, {"member": "PtSi(011)", "rev-vdW-DF2": -0.2, "r²SCAN+rVV10": -0.17, "optB88-vdW": -0.15, "RPBE": -0.03}, {"member": "TaSi₂(10-12)", "rev-vdW-DF2": 0.35, "r²SCAN+rVV10": 0.42, "optB88-vdW": 0.36, "RPBE": 0.27}, {"member": "Ti₅Si₃(0001)", "note": "SiClF2* has no spin in r²SCAN+rVV10, which would make the slab a stronger magnet. Its energy includes rev-vdW-DF2's change with spin less the clean slab's, of -0.01 eV. SiClF2* had the program's warning on its electronic state: unconfirmed state. F* has no spin in r²SCAN+rVV10, which would make the slab a stronger magnet. Its energy includes rev-vdW-DF2's change with spin less the clean slab's, of -0.04 eV. F* had the program's warning on its electronic state: changed order, unconfirmed state. SiClF* has no spin in r²SCAN+rVV10, which would make the slab a stronger magnet. Its energy includes rev-vdW-DF2's change with spin less the clean slab's, of -0.01 eV. SiClF* had the program's warning on its electronic state: unconfirmed state.", "rev-vdW-DF2": -1.06, "r²SCAN+rVV10": -1.02, "optB88-vdW": -1.05, "RPBE": -0.73}, {"member": "ZrSi₂(021)", "rev-vdW-DF2": -0.07, "r²SCAN+rVV10": -0.1, "optB88-vdW": 0.0, "RPBE": -0.09}, {"member": "hexagonal MoSi₂(10-11)", "rev-vdW-DF2": -0.14, "r²SCAN+rVV10": -0.16, "optB88-vdW": -0.16, "RPBE": -0.17}, {"member": "tetragonal MoSi₂(110)", "rev-vdW-DF2": 0.65, "r²SCAN+rVV10": 0.62, "optB88-vdW": 0.67, "RPBE": 0.65}, {"member": "tetragonal MoSi₂(112)", "rev-vdW-DF2": -0.1, "r²SCAN+rVV10": -0.13, "optB88-vdW": -0.04, "RPBE": 0.08}, {"member": "tetragonal WSi₂(112)", "rev-vdW-DF2": -0.17, "r²SCAN+rVV10": -0.24, "optB88-vdW": -0.11, "RPBE": 0.01}, {"member": "δ-Ni₂Si(100)", "rev-vdW-DF2": 0.71, "r²SCAN+rVV10": 0.66, "optB88-vdW": 0.81, "RPBE": 0.81}], "agreement": {"margin": 0.05, "all methods but RPBE": {"on_each_member's_sign": {"agree": 21, "disagree": 0, "too_close_to_tell": 4}, "on_each_pair's_order": {"agree": 264, "disagree": 3, "too_close_to_tell": 33}}, "all methods": {"on_each_member's_sign": {"agree": 18, "disagree": 1, "too_close_to_tell": 6}, "on_each_pair's_order": {"agree": 252, "disagree": 15, "too_close_to_tell": 33}}, "r²SCAN+rVV10 against rev-vdW-DF2": {"on_each_member's_sign": {"agree": 23, "disagree": 0, "too_close_to_tell": 2}, "on_each_pair's_order": {"agree": 272, "disagree": 1, "too_close_to_tell": 27}, "mean_difference": -0.0032, "mean_absolute_difference_as_percent_of_the_mean_size": 15.6, "mean_absolute_difference_in_changes_between_members_as_percent_of_their_mean_size": 15.2}, "optB88-vdW against rev-vdW-DF2": {"on_each_member's_sign": {"agree": 21, "disagree": 0, "too_close_to_tell": 4}, "on_each_pair's_order": {"agree": 276, "disagree": 1, "too_close_to_tell": 23}, "mean_difference": 0.0252, "mean_absolute_difference_as_percent_of_the_mean_size": 10.0, "mean_absolute_difference_in_changes_between_members_as_percent_of_their_mean_size": 9.2}, "RPBE against rev-vdW-DF2": {"on_each_member's_sign": {"agree": 19, "disagree": 1, "too_close_to_tell": 5}, "on_each_pair's_order": {"agree": 263, "disagree": 9, "too_close_to_tell": 28}, "mean_difference": 0.0076, "mean_absolute_difference_as_percent_of_the_mean_size": 24.7, "mean_absolute_difference_in_changes_between_members_as_percent_of_their_mean_size": 25.3}}}, {"quantity": "the barrier, as the rise from the reactants to the highest of them, the top and the products, in eV", "methods_and_checks": ["Plane-wave PAW DFT. rev-vdW-DF2 made the structures and vibrations, from starts that learned potentials proposed, and r²SCAN+rVV10, optB88-vdW and RPBE are single points on those structures. optB88-vdW is close kin to rev-vdW-DF2, so their agreement shows little, and RPBE has no dispersion, so it binds large fragments too weakly. A star marks what is adsorbed. Each fragment is alone in its cell on a clean face, where a film that grows is crowded and rough. Energies are electronic, with no zero-point energy unless they say so. Against 15 barriers of small molecules on Ru, Rh, Ir and NiAl, derived from measurements (three are those of functionals that match molecular beams, one of them RPBE), the mean absolute error was 0.41 eV (46% of the mean size) in rev-vdW-DF2, 0.50 (55%) in r²SCAN+rVV10, 0.35 (39%) in optB88-vdW and 0.16 (18%) in RPBE. On average rev-vdW-DF2 put the 7 from the gas 0.56 eV (77%) too low, the 5 splittings on the surface 0.29 eV (31%) too low and the 3 recombinations 0.28 eV (22%) too high. In rev-vdW-DF2, 29 differences between them of over 0.2 eV (0.87 on average) were 58% off, and 86% had the right sign. So rev-vdW-DF2 missed our pass mark (0.2 eV and 25%, with differences under 50% off and 85% right in sign). RPBE met it. Trends between faces are barely tested. No measured case had a halogen, a precursor or a large ligand, or was on Mo or a silicide."], "members": [{"member": "C49-TiSi₂(021)", "rev-vdW-DF2": 0.64, "r²SCAN+rVV10": 0.81, "optB88-vdW": 0.7, "RPBE": 0.78}, {"member": "C54-TiSi₂(111)", "rev-vdW-DF2": 0.44, "r²SCAN+rVV10": 0.52, "optB88-vdW": 0.47, "RPBE": 0.39}, {"member": "C54-TiSi₂(131)", "rev-vdW-DF2": 0.46, "r²SCAN+rVV10": 0.53, "optB88-vdW": 0.44, "RPBE": 0.4}, {"member": "CoSi(100)", "note": "In DFT a rough band between a minimum of the reactants and one of the products showed no saddle above both, so the top is the highest minimum on it.", "rev-vdW-DF2": 0.58, "r²SCAN+rVV10": 0.52, "optB88-vdW": 0.68, "RPBE": 0.65}, {"member": "CoSi₂(110)", "rev-vdW-DF2": 0.49, "r²SCAN+rVV10": 0.44, "optB88-vdW": 0.49, "RPBE": 0.5}, {"member": "CoSi₂(111)", "rev-vdW-DF2": 0.59, "r²SCAN+rVV10": 0.59, "optB88-vdW": 0.62, "RPBE": 0.6}, {"member": "CsCl-type RuSi(110)", "rev-vdW-DF2": 1.18, "r²SCAN+rVV10": 1.33, "optB88-vdW": 1.11, "RPBE": 1.22}, {"member": "HfSi(210)", "rev-vdW-DF2": 0.3, "r²SCAN+rVV10": 0.42, "optB88-vdW": 0.3, "RPBE": 0.28}, {"member": "IrSi(011)", "rev-vdW-DF2": 0.28, "r²SCAN+rVV10": 0.28, "optB88-vdW": 0.3, "RPBE": 0.35}, {"member": "MnP-type RhSi(011)", "rev-vdW-DF2": 0.24, "r²SCAN+rVV10": 0.29, "optB88-vdW": 0.24, "RPBE": 0.29}, {"member": "Mo₃Si(110)", "rev-vdW-DF2": 0.68, "r²SCAN+rVV10": 0.75, "optB88-vdW": 0.68, "RPBE": 0.6}, {"member": "Mo₅Si₃(110)", "rev-vdW-DF2": 0.59, "r²SCAN+rVV10": 0.61, "optB88-vdW": 0.61, "RPBE": 0.49}, {"member": "NbSi₂(10-12)", "rev-vdW-DF2": 0.27, "r²SCAN+rVV10": 0.23, "optB88-vdW": 0.27, "RPBE": 0.15}, {"member": "NiSi(010)", "rev-vdW-DF2": 0.39, "r²SCAN+rVV10": 0.47, "optB88-vdW": 0.43, "RPBE": 0.43}, {"member": "NiSi(111)", "rev-vdW-DF2": 0.65, "r²SCAN+rVV10": 0.65, "optB88-vdW": 0.72, "RPBE": 0.85}, {"member": "NiSi₂(111)", "rev-vdW-DF2": 1.0, "r²SCAN+rVV10": 1.1, "optB88-vdW": 1.07, "RPBE": 1.17}, {"member": "PtSi(011)", "rev-vdW-DF2": 0.62, "r²SCAN+rVV10": 0.73, "optB88-vdW": 0.65, "RPBE": 0.94}, {"member": "TaSi₂(10-12)", "note": "The minimum just after the top lies 0.26 eV below the products apart, so the way back from there is that much higher.", "rev-vdW-DF2": 0.35, "r²SCAN+rVV10": 0.42, "optB88-vdW": 0.36, "RPBE": 0.27}, {"member": "Ti₅Si₃(0001)", "note": "In DFT a rough band between a minimum of the reactants and one of the products showed no saddle above both, so the top is the highest minimum on it. SiClF2* has no spin in r²SCAN+rVV10, which would make the slab a stronger magnet. Its energy includes rev-vdW-DF2's change with spin less the clean slab's, of -0.01 eV. SiClF2* had the program's warning on its electronic state: unconfirmed state. F* has no spin in r²SCAN+rVV10, which would make the slab a stronger magnet. Its energy includes rev-vdW-DF2's change with spin less the clean slab's, of -0.04 eV. F* had the program's warning on its electronic state: changed order, unconfirmed state. SiClF* has no spin in r²SCAN+rVV10, which would make the slab a stronger magnet. Its energy includes rev-vdW-DF2's change with spin less the clean slab's, of -0.01 eV. SiClF* had the program's warning on its electronic state: unconfirmed state. The top has no spin in r²SCAN+rVV10, which would make the slab a stronger magnet. Its energy includes rev-vdW-DF2's change with spin less the clean slab's, of -0.01 eV. The top had the program's warning on its electronic state: unconfirmed state.", "rev-vdW-DF2": 0.49, "r²SCAN+rVV10": 0.63, "optB88-vdW": 0.48, "RPBE": 0.49}, {"member": "ZrSi₂(021)", "rev-vdW-DF2": 0.92, "r²SCAN+rVV10": 1.12, "optB88-vdW": 0.96, "RPBE": 1.21}, {"member": "hexagonal MoSi₂(10-11)", "rev-vdW-DF2": 0.06, "r²SCAN+rVV10": 0.02, "optB88-vdW": 0.08, "RPBE": 0.06}, {"member": "tetragonal MoSi₂(110)", "r²SCAN+rVV10": 0.91, "optB88-vdW": 0.85, "RPBE": 0.77}, {"member": "tetragonal MoSi₂(112)", "note": "On a rigid slab the saddle has no imaginary mode, so its lowest one is left out of the rates.", "rev-vdW-DF2": 0.39, "r²SCAN+rVV10": 0.43, "optB88-vdW": 0.48, "RPBE": 0.67}, {"member": "tetragonal WSi₂(112)", "note": "The top moves distant atoms of the slab by up to 0.45 Å, so its energy may include a change of the face itself.", "rev-vdW-DF2": 0.35, "r²SCAN+rVV10": 0.33, "optB88-vdW": 0.44, "RPBE": 0.65}, {"member": "δ-Ni₂Si(100)", "rev-vdW-DF2": 1.02, "r²SCAN+rVV10": 1.12, "optB88-vdW": 1.04, "RPBE": 1.17}]}]}